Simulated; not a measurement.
{"title": "Selective deposition: MoCl₅ [molybdenum pentachloride] on a layer of the inhibitor BuPO₃H₂ [butylphosphonic acid] on amorphous SiO₂ with 4.1 OH per nm²", "layer": {"each_molecule_binds_by": "BuPO₃H₂ + OH* → PC₄H₁₀O₃* + H₂O", "molecules_in_the_full_cell": 5, "molecules_per_nm2": 3.4, "note": "The layer is taken as given here, whether or not it would form and last at a process's temperature."}, "notation": "A star marks what is bound to the surface, and an inhibitor's group is written as its formula in square brackets.", "series": [{"series": "Selective deposition: MoCl₅ [molybdenum pentachloride] on a layer of BuPO₃H₂ [butylphosphonic acid] on each surface", "what_changes": "the surface"}, {"series": "Selective deposition: each precursor on a layer of BuPO₃H₂ [butylphosphonic acid] on amorphous SiO₂ with 4.1 OH per nm²", "what_changes": "the precursor"}, {"series": "Selective deposition: MoCl₅ [molybdenum pentachloride] on a layer of each inhibitor on amorphous SiO₂ with 4.1 OH per nm²", "what_changes": "the inhibitor"}], "method": {"slab": "The slab was cut from a glass that the learned potential PET-MAD-S 1.6 quenched from the melt, and that r²SCAN+rVV10 relaxed to zero stress. Its lower part is held, and the cut bonds there are capped with H or OH. That potential chose which silanols to condense, and annealed the top, and r²SCAN+rVV10 then chose among several forms. Learned potentials proposed the layer's packing. For this record DFT relaxed all but the 34 held atoms of the slab's 181 (Si₂₉P₅C₂₀H₅₇O₇₀), in a periodic cell of 12.05 by 12.04 Å at 91° (1.45 nm²) that is 30 Å high. Those atoms and that height are the full layer's.", "dft": "Plane-wave PAW DFT, with a cutoff of 540 eV (around which the plane waves fade out), the Γ point alone, Gaussian smearing of 0.01 eV and a dipole correction. Each gas is one molecule in a box, at the same cutoff. Structures were converged on r²SCAN+rVV10's own forces, to 0.05 eV/Å, or at worst 0.1, unless a doubt says otherwise, by our optimiser, in which a learned potential only chooses the next point. Each energy is then a single point with a search for lower electronic states, magnetic ones included. The values in HSE06-D3(BJ), optB88-vdW and rev-vdW-DF2 are such single points on r²SCAN+rVV10's structures, and not those methods' own minima or saddles.", "search": "The structures were proposed by the potential PET-MAD (PET-MAD-S 1.6, learned from r²SCAN without spin), with D3(BJ) added. For binding, the whole precursor was dropped on the layer from up to 32 starts, and the lowest were briefly annealed with the layer. A reaction's own start counts as bound too, unless the potential's way in to it has a hump that would hinder it. A lower start behind such a hump is noted, or listed as a reaction if it binds by over 1.8 eV. Each search's energies count from the lowest, in DFT, of a few forms of the layer alone, among them any lower one that it had itself made. These reactions were searched, unless a note says otherwise: the sort that is fastest on the clean face and up to two others, at the roomiest places that the layer leaves, and the likeliest of a few sorts of attack on the inhibitor. For each, the precursor was lowered into the layer from up to 32 starts, held with its bonds half made, and annealed. The lowest structures were climbed to saddles, or scanned along those bonds. Where the top was low, the precursor was also drawn back out by stages, to look for a higher point on its way in. DFT then converged the best path's top and its products, but didn't follow the path between them. A saddle has a negative curvature in DFT along the reacting bonds, and may have soft unstable motions besides. Where none was reached, the top is a structure that springs held, without the springs' energy, which can lie above or below the true saddle. Where the way in has a top too, the values are for the one whose free energy at 500 K is estimated to be higher, and each rate takes whichever is higher by its own method and temperature. A second learned potential also annealed some of the best structures, and its structure is used where DFT found that clearly lower. A lower pose or path, or another reaction altogether, may exist.", "warnings": "The optimiser's points go through the program's interface for dynamics, which can warn of a trajectory's energy whenever the search jumps to an unrelated structure. A real change of electronic state at a given structure shows against its single point, and is then listed as a doubt.", "states": "All of these are r²SCAN+rVV10's, unless a key names another method. An atom's number is its place in the cell, and a bonded neighbour is any atom within about 1.3 times the sum of the covalent radii, which at a saddle can be a mere contact. Energies count from the surface before the step, with any arriving gas far away. Atoms' moments are Hirshfeld's. A slab's gap and edges are those of the whole thin slab at its k-points, surface states and underside included, so they aren't the material's own. The dipole is the whole cell's, and is positive where its positive end is on top. The room above a site is the mean distance to the inhibitors' nearest heavy atom from points 1.5, 3 and 4.5 Å above it, each counted up to 6 Å. Positions are those of the precursor and the atoms that hold it, with the vacuum along +z.", "rates": "Rates are by transition-state theory, from each named method's energies on r²SCAN+rVV10's structures, with a value for each temperature. The spread is the range of the methods' logarithms. rev-vdW-DF2 and optB88-vdW are close kin, so their agreement shows little. Gases are ideal, with their translation, rigid rotation, symmetry number and spin. Calculated vibrations are r²SCAN+rVV10's harmonic ones, of the whole molecule and of the surface's light atoms that it engages. A small imaginary one counts as real, and any under 50 cm⁻¹ is raised to that. Vibrations from the clean face are r²SCAN+rVV10's harmonic ones for the same sort of state without the inhibitor, so they leave out any entropy that crowding takes. Estimated vibrations come from a rule of ours, which turns a gas's rigid motions into soft vibrations and is fitted to calculated ones, so their prefactors are only typical ones. On 919 calculated states, most of them outside that fit, it misses the free energy's thermal part by 12% on average (about 13-fold in a rate at 280 °C), and by far more with bulky ligands, so it's shifted to match a like calculated state where there is one. Every site is taken to cover 0.2 nm², to match the calculated one, to ignore its neighbours and to trap each molecule that strikes it while it's empty. Desorption follows from that by detailed balance. “At once” marks a constant over kT/h, about 10¹³ s⁻¹, where this theory fails and no spread is given. A reaction's rate is how fast an unreacted site is converted for good, if that were its only reaction. A product can fall back until its by-product leaves, or until a further step uses it up, which is assumed to take a second. Only the time that a site spends unreacted is counted, so a rate can exceed that step's. The rate includes the wait for a molecule, so it can't exceed the collisions, and methods that all reach that limit may still differ on the barrier. Tunnelling, other conformers and a weakly bound molecule's free gliding are left out, so the spread isn't the whole error. These are single steps on an ideal face, and not rates of growth."}, "known_errors": ["This method's transition states missed our check against measurements: r²SCAN+rVV10 put 18 of 19, mostly of small molecules on silicon and metals, lower against the gas than experiments do, and was off by 0.38 eV on average (76% of their mean size, or 3.7 decades in a rate at 250 °C), and rev-vdW-DF2 by 0.30 eV (59%). A second check judged r²SCAN+rVV10's mean errors by pass marks that we fixed beforehand. Its measurements are mostly of small molecules, and its desorptions mostly of weakly bound ones, near 200 K. The 55 free-energy barriers to desorption from metals were 22% off, mostly too high, which passes, but is no better than guessing one value for all (rev-vdW-DF2 was 30% off, mostly too low, and misses). Without Au and Ag r²SCAN+rVV10's error is 32%, which would miss. The 31 on bare oxides and graphite were 18% off, which passes (rev-vdW-DF2 was 29% off, and misses). The 20 prefactors of desorption were 1.5 decades off, mostly too high, which only just passes, but is no better than guessing one value for all. The 16 free-energy barriers to a first reaction on metals were 26% off, mostly too low, which misses (rev-vdW-DF2 was 26% off, mostly too low, and misses). The 14 free-energy barriers to a layer's decomposition on metals were 51% off, mostly too high, which misses, and is no better than guessing one value for all (rev-vdW-DF2 was 50% off, and misses). The worst was four times too high, in a perfect layer that left its fragments no free site, and 3 more layers gave no value. The 10 chances that a precursor reacts at a collision were 4.2 decades off, too high in 8, which misses, and is no better than guessing one value for all (rev-vdW-DF2 was 4.0 decades off, too high in 8, and misses). About half of those references are our estimates from the dose that saturates a face, whereas the calculation is for its best site. The 12 chances that H₂ or CH₄ reacts at a collision with a metal were 1.6 decades off, too high in 12, which passes (rev-vdW-DF2 was 1.0 decades off, too high in 10, and passes). The 43 full layers' densities were 27% off, which misses. On metals the outcome was right for 42 of 43 molecules that react on heating, and 18 of 27 that leave whole, which misses. Another 5 of its slowest cases hadn't ended. No rate was checked for a precursor of Mo, Ru or Hf, on a native oxide, or for any precursor on a layer.", "The layer is one packing in a small periodic cell, on an ideal slab, and a missing molecule repeats in every cell. A real layer has a range of gaps, and boundaries and dirt, and can spread aside to make room. A co-reactant can also change it, as by hydrolysing a silane's remaining ligands. So these numbers don't say whether a real film grows. No barrier in a layer has been checked against a measurement.", "Forty cases on layers were searched again, from another seed and with twice the effort. In r²SCAN+rVV10, 76 bound states moved by 0.06 eV on average (5% of the binding), and three were lower by 0.2 to 0.9 eV. 126 reactions' tops moved by 0.15 eV (13% of their mean distance from the gas's level): 12 were lower by 0.2 to 1.3 eV, and 14 higher by 0.2 to 1.0. So the fastest rate at 250 °C moved over a hundredfold on 17 of 75 faces. Both searches share their potentials and their rules for sites, and can miss the same path.", "Outside the rates, energies are electronic ones, extrapolated to no smearing, with no zero-point, thermal or entropy terms and no spin–orbit coupling. They hold for this slab and coverage, and the slab's size wasn't varied for this case.", "These are calculated steps on ideal slabs, and no forecast of whether or where a film grows, even where the methods agree. A rule that we built on such steps called 22 of 50 published cases of selective deposition rightly (44%), where always saying “no selectivity” gets 25.", "The SiO₂ slab isn't in its lowest form. The values here count from the slab as it was prepared, unless they say otherwise."], "doubts": ["This is one patch of 1.5 nm² of one glass, whose sites differ from each other and from other patches'. It has strained small rings, and hollows about 5 Å deep."], "on_the_full_layer": {"doubts": ["Some of these results are doubtful; see the notes after them."], "the_layer_alone": {"room_above_the_roomiest_site_Å": 3.1, "gap_eV": {"r²SCAN+rVV10": 5.39, "HSE06-D3(BJ)": 6.38}, "band_edges_from_the_vacuum_eV": {"r²SCAN+rVV10": {"highest_filled": -7.12, "lowest_empty": -1.73}, "HSE06-D3(BJ)": {"highest_filled": -7.87, "lowest_empty": -1.49}}, "dipole_e_Å": -0.38}, "binding": {"value": {"quantity": "adsorption energy of the whole precursor, which is negative where it binds", "eV": {"r²SCAN+rVV10": -0.8, "HSE06-D3(BJ)": -0.9, "optB88-vdW": -0.97, "rev-vdW-DF2": -0.63}, "agreement": "The slab's 4 methods with dispersion agree on the sign, and span 0.34 eV, or 42% of r²SCAN+rVV10's value."}, "held_by": "no bond or hydrogen bond, going by distances", "shortest_distances_Å": {"its Mo to an inhibitor's O": 3.42}, "height_of_its_Mo_above_the_undisturbed_layer's_highest_heavy_atom_Å": -1.8, "bader_charge_of_the_bound_molecule_e": 0.01}, "reactions": [{"sort": "exchange of its Cl with the face's O–H", "equation": "O–H* + MoCl₅ → O–MoCl₄* + HCl"}, {"sort": "an attack at the inhibitor's own O–H", "equation": "[C₄H₉O₃P]H* + MoCl₅ → [C₄H₉O₃P]MoCl₄* + HCl", "outcome": "DFT converged a saddle. On the way in between the inhibitors, the potential found no hump that lay above both its own top of the reaction and a level 1.1 eV under the gas.", "doubts": ["Some of these results are doubtful; see the notes after them."], "values": [{"quantity": "energy of the saddle, from the layer and the gas apart", "eV": {"r²SCAN+rVV10": 0.02, "HSE06-D3(BJ)": -0.02, "optB88-vdW": -0.21, "rev-vdW-DF2": 0.13}, "agreement": "The slab's 4 methods with dispersion disagree on the sign, and span 0.34 eV."}, {"quantity": "barrier, from the bound precursor to the saddle", "eV": {"r²SCAN+rVV10": 0.82, "HSE06-D3(BJ)": 0.88, "optB88-vdW": 0.76, "rev-vdW-DF2": 0.76}, "agreement": "The slab's 4 methods with dispersion span 0.12 eV, or 15% of r²SCAN+rVV10's value."}, {"quantity": "reaction energy with all the products on the surface, from the layer and the gas apart", "eV": {"r²SCAN+rVV10": -0.64, "HSE06-D3(BJ)": -0.77, "optB88-vdW": -0.89, "rev-vdW-DF2": -0.5}, "agreement": "The slab's 4 methods with dispersion agree on the sign, and span 0.39 eV, or 61% of r²SCAN+rVV10's value."}, {"quantity": "reaction energy with its last product in the gas, from the layer and the gas apart", "eV": {"r²SCAN+rVV10": 0.03, "HSE06-D3(BJ)": -0.1, "optB88-vdW": -0.19, "rev-vdW-DF2": 0.1}, "agreement": "The slab's 4 methods with dispersion disagree on the sign, and span 0.29 eV."}], "states": [{"state": "the reaction's top", "energy_eV": 0.02, "lengths_Å": {"H181–Cl183": 1.49, "Mo182–O171": 2.1, "O171–H181": 1.31, "Mo182–Cl183": 2.57}, "height_of_its_Mo_above_the_undisturbed_layer's_highest_heavy_atom_Å": -2.8, "bonded_neighbours_Å": {"O171": "P168 1.59, Mo182 2.10", "H181": "Cl183 1.49", "Mo182": "O171 2.10, Cl186 2.26, Cl187 2.26, Cl185 2.27, Cl184 2.28, Cl183 2.57", "Cl183": "H181 1.49, Mo182 2.57"}, "bader_charges_e": {"O171": -1.41, "H181": 0.53, "Mo182": 2.18, "Cl183": -0.45}, "moments_muB": {"cell": 1.0, "Mo182": 0.81, "Cl187": 0.11}, "gap_eV": {"r²SCAN+rVV10": 0.64, "HSE06-D3(BJ)": 1.79}, "dipole_e_Å": -0.26}, {"state": "the products on the surface", "energy_eV": -0.64, "lengths_Å": {"H181–Cl183": 1.39, "Mo182–O171": 1.95, "O171–H181": 3.11, "Mo182–Cl183": 4.64}, "height_of_its_Mo_above_the_undisturbed_layer's_highest_heavy_atom_Å": -2.8, "bonded_neighbours_Å": {"O171": "P168 1.57, Mo182 1.95", "H181": "Cl183 1.39", "Mo182": "O171 1.95, Cl184 2.21, Cl185 2.23, Cl186 2.24, Cl187 2.30", "Cl183": "H181 1.39"}, "bader_charges_e": {"O171": -1.36, "H181": 0.47, "Mo182": 2.18, "Cl183": -0.52}, "moments_muB": {"cell": 1.0, "Mo182": 0.79}, "gap_eV": {"r²SCAN+rVV10": 0.57, "HSE06-D3(BJ)": 1.79}, "dipole_e_Å": -0.11}, {"state": "the surface without what leaves", "energy_eV": 0.03, "lengths_Å": {"Mo182–O171": 1.94}, "height_of_its_Mo_above_the_undisturbed_layer's_highest_heavy_atom_Å": -2.8, "bonded_neighbours_Å": {"O171": "P168 1.57, Mo182 1.94", "Mo182": "O171 1.94, Cl184 2.20, Cl185 2.24, Cl186 2.24, Cl187 2.30"}, "bader_charges_e": {"O171": -1.35, "Mo182": 2.18}, "moments_muB": {"cell": 1.0, "Mo182": 0.8}, "gap_eV": {"r²SCAN+rVV10": 0.6, "HSE06-D3(BJ)": 1.81}, "dipole_e_Å": -0.21}], "positions_Å": {"the reaction's top": "P168 7.25 2.56 17.73; O171 5.74 2.08 17.87; H181 4.81 2.14 16.94; Mo182 4.14 1.72 19.19; Cl183 3.35 1.89 16.75; Cl184 3.84 3.98 19.20; Cl185 4.21 -0.48 18.63; Cl186 5.53 1.50 20.95; Cl187 2.27 1.45 20.43"}, "notes_on_the_results": {"doubts": ["Its saddle wasn't followed down to the reactants and the products.", "Its product's acid group has another O that could also bond to the Mo. That chelate wasn't searched for, and may be lower."]}}], "not_searched": ["The clean face's reaction MoCl₅ → MoCl₄* + Cl* wasn't searched here."], "rates": {"celsius": [250, 400, 550], "gas_pressure_Pa": 10, "log10_collisions_with_a_site_per_second": [4.1, 4.1, 4.0], "the_whole_molecule": {"vibrations": "estimated", "entropy_of_adsorption_J_per_mol_K_at_400_C_and_1_bar": -166, "desorption": {"log10_prefactor_per_second_at_400_C": 16.5, "arrhenius_activation_energy_eV_at_400_C": {"r²SCAN+rVV10": 0.55, "optB88-vdW": 0.71, "HSE06-D3(BJ)": 0.65}, "log10_rate_constant_per_second": {"r²SCAN+rVV10": [11.3, 12.5, 13.2], "rev-vdW-DF2": [12.9, "at once", "at once"], "optB88-vdW": [9.7, 11.2, 12.2], "HSE06-D3(BJ)": [10.3, 11.7, 12.6], "spread": [3.2, null, null]}}, "log10_share_of_sites_taken_if_it_did_not_react": {"r²SCAN+rVV10": [-7.1, -8.4, -9.1], "rev-vdW-DF2": [-8.7, -9.6, -10.2], "optB88-vdW": [-5.5, -7.1, -8.1], "HSE06-D3(BJ)": [-6.1, -7.6, -8.5], "spread": [3.2, 2.5, 2.1]}}, "reactions": [{"equation": "O–H* + MoCl₅ → O–MoCl₄* + HCl"}, {"equation": "[C₄H₉O₃P]H* + MoCl₅ → [C₄H₉O₃P]MoCl₄* + HCl, where the inhibitor's group is in square brackets", "vibrations": "calculated and estimated", "over_its_transition_state_from_the_bound_molecule": {"log10_prefactor_per_second_at_400_C": 12.2, "arrhenius_activation_energy_eV_at_400_C": {"r²SCAN+rVV10": 0.58, "rev-vdW-DF2": 0.52, "optB88-vdW": 0.51, "HSE06-D3(BJ)": 0.64}, "log10_rate_constant_per_second": {"r²SCAN+rVV10": [6.6, 7.9, 8.7], "rev-vdW-DF2": [7.2, 8.3, 9.0], "optB88-vdW": [7.3, 8.4, 9.1], "HSE06-D3(BJ)": [6.1, 7.4, 8.3], "spread": [1.2, 1.0, 0.8]}}, "log10_reverse_rate_constant_per_second": {"r²SCAN+rVV10": [6.3, 7.8, 8.8], "rev-vdW-DF2": [6.5, 8.0, 9.0], "optB88-vdW": [6.2, 7.7, 8.7], "HSE06-D3(BJ)": [5.4, 7.1, 8.2], "spread": [1.1, 0.9, 0.8]}, "desorption_of_its_by_product": {"log10_prefactor_per_second_at_400_C": 16.3, "arrhenius_activation_energy_eV_at_400_C": {"r²SCAN+rVV10": 0.76, "rev-vdW-DF2": 0.69, "optB88-vdW": 0.78, "HSE06-D3(BJ)": 0.76}, "log10_rate_constant_per_second": {"r²SCAN+rVV10": [9.0, 10.6, 11.6], "rev-vdW-DF2": [9.6, 11.1, 12.1], "optB88-vdW": [8.7, 10.4, 11.5], "HSE06-D3(BJ)": [9.0, 10.6, 11.6], "spread": [0.9, 0.7, 0.6]}}, "log10_chance_that_a_colliding_molecule_reacts_before_it_leaves": {"r²SCAN+rVV10": [-4.6, -4.6, -4.5], "rev-vdW-DF2": [-5.7, -5.4, -5.2], "optB88-vdW": [-2.4, -2.8, -3.1], "HSE06-D3(BJ)": [-4.2, -4.3, -4.3], "spread": [3.3, 2.6, 2.1]}, "log10_rate_per_site_per_second_if_it_were_the_only_reaction": {"r²SCAN+rVV10": [-0.5, -0.5, -0.5], "rev-vdW-DF2": [-1.5, -1.3, -1.1], "optB88-vdW": [1.8, 1.3, 1.0], "HSE06-D3(BJ)": [-0.1, -0.2, -0.2], "spread": [3.3, 2.6, 2.1]}}]}, "notes_on_the_results": {"doubts": ["D3's coefficients for Mo switch near these structures, by a step of about 0.10 eV for each such atom, so HSE06-D3(BJ)'s values are less sure."]}}, "on_the_layer_with_one_molecule_missing": {"the_layer_alone": {"room_above_the_roomiest_site_Å": 3.3, "gap_eV": {"r²SCAN+rVV10": 5.56, "HSE06-D3(BJ)": 6.59}, "band_edges_from_the_vacuum_eV": {"r²SCAN+rVV10": {"highest_filled": -7.27, "lowest_empty": -1.71}, "HSE06-D3(BJ)": {"highest_filled": -8.05, "lowest_empty": -1.47}}, "dipole_e_Å": -0.33}, "binding": {"value": {"quantity": "adsorption energy of the whole precursor, which is negative where it binds", "eV": {"r²SCAN+rVV10": -1.66, "HSE06-D3(BJ)": -1.83, "optB88-vdW": -1.87, "rev-vdW-DF2": -1.53}, "agreement": "The slab's 4 methods with dispersion agree on the sign, and span 0.34 eV, or 20% of r²SCAN+rVV10's value."}, "held_by": "bonding of its Mo to an inhibitor's O and hydrogen bonding of its Cl to the face's H", "shortest_distances_Å": {"its Cl to the face's H": 2.18, "its Mo to an inhibitor's O": 2.05}, "height_of_its_Mo_above_the_undisturbed_layer's_highest_heavy_atom_Å": -3.0, "bader_charge_of_the_bound_molecule_e": -0.15}, "reactions": [{"sort": "exchange of its Cl with the face's O–H", "equation": "O–H* + MoCl₅ → O–MoCl₄* + HCl"}, {"sort": "an attack at the inhibitor's own O–H, with the precursor bonding to that group's free O", "equation": "[C₄H₉O₃P]H* + MoCl₅ → [C₄H₉O₃P]MoCl₄* + HCl", "outcome": "Its products lie above any top that was found, so it rises to them.", "doubts": ["Some of these results are doubtful; see the notes after them."], "values": [{"quantity": "reaction energy with its last product in the gas, from the layer and the gas apart", "eV": {"r²SCAN+rVV10": 0.0, "HSE06-D3(BJ)": -0.2, "optB88-vdW": -0.33, "rev-vdW-DF2": 0.0}, "agreement": "The slab's 4 methods with dispersion span 0.33 eV."}], "states": [{"state": "the surface without what leaves", "energy_eV": 0.0, "lengths_Å": {"Mo166–O154": 1.79}, "height_of_its_Mo_above_the_undisturbed_layer's_highest_heavy_atom_Å": -3.2, "bonded_neighbours_Å": {"O154": "P152 1.71, Mo166 1.79", "O155": "P152 1.45", "Mo166": "O154 1.79, Cl171 2.24, Cl170 2.27, Cl168 2.31, Cl169 2.38"}, "bader_charges_e": {"O154": -1.18, "O155": -1.47, "Mo166": 2.23}, "moments_muB": {"cell": 1.0, "Mo166": 0.79}, "gap_eV": {"r²SCAN+rVV10": 0.96, "HSE06-D3(BJ)": 2.17}, "dipole_e_Å": -0.45}], "positions_Å": {"the surface without what leaves": "P152 6.72 2.43 17.63; O154 7.87 1.22 17.99; O155 5.40 1.85 17.76; Mo166 8.17 -0.19 19.05; Cl168 7.33 0.90 20.90; Cl169 9.12 -1.52 17.32; Cl170 10.01 -0.70 20.27; Cl171 6.48 -1.66 19.16"}, "notes_on_the_results": {"doubts": ["Its product's acid group has another O that could also bond to the Mo. That chelate wasn't searched for, and may be lower.", "In the learned potential its products didn't keep the equation's bonds while they lay together on the surface, so only their energy apart is given."]}}], "not_searched": ["The clean face's reaction MoCl₅ → MoCl₄* + Cl* wasn't searched here."], "rates": {"celsius": [250, 400, 550], "gas_pressure_Pa": 10, "log10_collisions_with_a_site_per_second": [4.1, 4.1, 4.0], "the_whole_molecule": {"vibrations": "estimated", "entropy_of_adsorption_J_per_mol_K_at_400_C_and_1_bar": -186, "desorption": {"log10_prefactor_per_second_at_400_C": 17.6, "arrhenius_activation_energy_eV_at_400_C": {"r²SCAN+rVV10": 1.6, "rev-vdW-DF2": 1.47, "optB88-vdW": 1.81, "HSE06-D3(BJ)": 1.77}, "log10_rate_constant_per_second": {"r²SCAN+rVV10": [2.2, 5.6, 7.8], "rev-vdW-DF2": [3.4, 6.6, 8.6], "optB88-vdW": [0.1, 4.0, 6.5], "HSE06-D3(BJ)": [0.5, 4.3, 6.7], "spread": [3.3, 2.6, 2.1]}}, "log10_share_of_sites_taken_if_it_did_not_react": {"r²SCAN+rVV10": [0.0, -1.5, -3.7], "rev-vdW-DF2": [-0.1, -2.5, -4.5], "optB88-vdW": [0.0, -0.3, -2.4], "HSE06-D3(BJ)": [0.0, -0.4, -2.7], "spread": [0.1, 2.2, 2.1]}}, "reactions": [{"equation": "O–H* + MoCl₅ → O–MoCl₄* + HCl"}, {"equation": "[C₄H₉O₃P]H* + MoCl₅ → [C₄H₉O₃P]MoCl₄* + HCl, where the inhibitor's group is in square brackets", "note": "Its energy rises all the way to its products, with no transition state.", "vibrations": "estimated", "log10_chance_that_a_colliding_molecule_reacts_before_it_leaves": {"r²SCAN+rVV10": [-0.9, -1.0, -1.0], "rev-vdW-DF2": [-0.9, -1.0, -1.0], "optB88-vdW": [0.0, 0.0, 0.0], "HSE06-D3(BJ)": [0.0, -0.1, -0.2], "spread": [0.9, 1.0, 1.0]}, "log10_rate_per_site_per_second_if_it_were_the_only_reaction": {"r²SCAN+rVV10": [1.3, 3.1, 3.0], "rev-vdW-DF2": [2.5, 3.1, 3.0], "optB88-vdW": [2.4, 4.1, 4.0], "HSE06-D3(BJ)": [1.5, 3.9, 3.8], "spread": [1.2, 1.0, 1.0]}}]}}, "run_times": ["annealing of the layer with the learned potential PET-MAD and D3(BJ), 2 runs (165 to 181 atoms): 1,184 to 2,043 s each on 16 vCPUs (AMD EPYC).", "search for the precursor's poses on the layer with the learned potential PET-MAD and D3(BJ), 2 runs (171 to 187 atoms): 659 to 1,933 s each on 16 vCPUs (AMD EPYC, Intel Xeon).", "search for the precursor's reaction in the layer with the learned potential PET-MAD and D3(BJ), 4 runs (171 to 187 atoms): 3,910 to 5,022 s each on 16 vCPUs (AMD EPYC).", "r²SCAN+rVV10 relaxation of a molecule in the DFT code, with the learned potential PET-MAD choosing the steps, 2 runs (2 to 6 atoms): 15 to 104 s each on 8 vCPUs (AMD EPYC).", "r²SCAN+rVV10 single point of a molecule in the DFT code, with a search for lower electronic states, 2 runs (2 to 6 atoms): 16 to 59 s each on 8 vCPUs (AMD EPYC).", "r²SCAN+rVV10 relaxation, with the learned potential PET-MAD choosing the steps, 22 runs (165 to 187 atoms): 26 to 913 s each on 16 vCPUs (AMD EPYC, Intel Xeon).", "anneals by molecular dynamics, and relaxations with a learned potential, and not DFT, 6 runs (171 to 187 atoms): 132 to 167 s each on one shared H100.", "r²SCAN+rVV10 single point, with a search for lower electronic states, 14 runs (165 to 187 atoms): 91 to 528 s each on 16 vCPUs (AMD EPYC, Intel Xeon).", "r²SCAN+rVV10 held relaxation, with the learned potential PET-MAD choosing the steps, 4 runs (171 to 187 atoms): 241 to 409 s each on 16 vCPUs (AMD EPYC).", "r²SCAN+rVV10 search for a saddle in the DFT code, with the learned potential PET-MAD choosing the steps, 4 runs (171 to 187 atoms): 664 to 2,892 s each on 16 vCPUs (AMD EPYC, Intel Xeon).", "rev-vdW-DF2 single point, with a search for lower electronic states, 2 runs (165 to 181 atoms): 57 to 63 s each on 16 vCPUs (AMD EPYC).", "optB88-vdW single point, with a search for lower electronic states, 2 runs (165 to 181 atoms): 60 to 93 s each on 16 vCPUs (AMD EPYC).", "HSE06-D3(BJ) single point, with a search for lower electronic states, 2 runs (165 to 181 atoms): 17 to 20 s each on one H200.", "rev-vdW-DF2 single point of a molecule in the DFT code, with a search for lower electronic states, 2 runs (2 to 6 atoms): 15 to 35 s each on 8 vCPUs (AMD EPYC).", "optB88-vdW single point of a molecule in the DFT code, with a search for lower electronic states, 2 runs (2 to 6 atoms): 11 to 36 s each on 8 vCPUs (AMD EPYC).", "HSE06-D3(BJ) single point of a molecule in the DFT code, with a search for lower electronic states (6 atoms): 16 s on one H200.", "HSE06-D3(BJ) single point of a molecule in the DFT code, with a search for lower electronic states (2 atoms): 14 s on 8 vCPUs (AMD EPYC).", "rev-vdW-DF2 single points on 6 structures in the DFT code, with a search for lower electronic states, 2 runs (171 to 187 atoms): 928 to 1,151 s each on 16 vCPUs (AMD EPYC, Intel Xeon).", "optB88-vdW single points on 6 structures in the DFT code, with a search for lower electronic states, 2 runs (171 to 187 atoms): 856 to 1,051 s each on 16 vCPUs (AMD EPYC, Intel Xeon).", "HSE06-D3(BJ) single points on 6 structures in the DFT code, with a search for lower electronic states, 2 runs (171 to 187 atoms): 155 to 156 s each on one H200.", "r²SCAN+rVV10 force constants by finite differences in the DFT code, 2 runs (181 to 187 atoms): 201 to 1,524 s each on 16 vCPUs (AMD EPYC).", "r²SCAN+rVV10 force constants by finite differences in the DFT code (6 atoms): 446 s on 8 vCPUs (AMD EPYC)."]}